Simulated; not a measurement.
{"formula": "Cr3SeI4Cl3", "space_group": "P3m1", "property": "magnetic ordering temperature, exchange couplings and magnons", "method": {"name": "r²SCAN+U+rVV10 (U = 1 eV on Cr) fit to collinear orders' energies, with a classical Monte Carlo", "program": "The DFT code and UppASD 6.0.2", "known_error": "On oxides and fluorides with a U it was mostly too low, and came within a quarter of the measured ordering temperature for 7 of 9 in our first test but only 1 of 11 in a second, where it gave 0.1 to 2 times the measured one, and it was far too high for a ferromagnetic iodide."}, "notes": ["The couplings are from the energies of collinear orders, with the relaxed crystal held. 12 runs were made, in cells of up to 22 atoms. The k-meshes have 18 to 36 points.", "The Curie–Weiss temperature is much rougher than an ordering temperature, and can have the wrong sign where couplings compete.", "A coupling's neighbours are the number of such pairs that an atom of its first site has, on average.", "With the same couplings, quantum spins S would have mean-field and Curie–Weiss temperatures (S + 1)/S times as large as these classical ones.", "With a U the couplings and magnons may still be too strong. Classical spins order too low, which can hide that in the temperature.", "The values leave out spin–orbit coupling.", "The remaining notes are on the crystal's structure and ground state.", "In our tests on five chlorides and bromides, the gap in r²SCAN with a U was up to 1.5 eV too narrow.", "With spin–orbit coupling a gap in r²SCAN+U+rVV10 is usually too narrow, so it needn't be nearer the real one than the gap without.", "r²SCAN+U+rVV10 can choose the wrong magnetic order, or give one to a crystal that really has none."], "caution": "Some of these results are doubtful; see the notes after them.", "values": {"curie_temperature_K": 81, "mean_field_temperature_K": 231, "curie_weiss_temperature_K": 231, "model_keeps_the_order": true, "magnon_bandwidth_meV": 60, "mean_spins_with_what_they_induce_μB": {"Cr": 3.0}, "chief_couplings": [{"pair": "Cr–Cr", "distance_Å": 3.5, "neighbours": 2, "J_meV": 19.8}, {"pair": "Cr–Cr", "distance_Å": 4.05, "neighbours": 2, "J_meV": 10.1}]}, "structure": {"cell": {"a": 7.551, "c": 6.35}, "sites": [["Cr", "3d", 0.1547, 0.8453, 0], ["Se", "1a", 0, 0, 0.2299], ["I", "1b", "1/3", "2/3", 0.7484], ["I", "3d", 0.5012, 0.4988, 0.2384], ["Cl", "3d", 0.8506, 0.1494, 0.7917]], "relaxed_in": "r²SCAN+U+rVV10 (U = 1 eV on Cr)", "starting_structure": "a calculated one, made by putting other elements into a structure from the Materials Project or the Crystallography Open Database and relaxing it with the learned potential PET-OMat"}, "ground_state": {"method": "r²SCAN+U+rVV10", "program": "dft", "energy_above_hull_meV_per_atom": 41, "magnetic_order": "ferromagnetic"}, "notes_on_the_results": {"notes": ["They are fitted to E = −Σ J e·e over pairs of unit vectors, so a positive J favours parallel spins. There are 5 couplings, out to 7.3 Å, which take in those of longer bonds. Of the couplings, 3 are too small to tell from none, and taken as none. The fit misses the energies by 1.8 meV per spin, where those energies span 44 meV per spin. So large a misfit could hide weak couplings that matter, so the results are rough.", "All of one atom's couplings add up to: Cr +59.8 meV.", "In the model this order is stable against every small turn, so no spiral, canting or other order lies lower.", "In one direction its order has next to no stiffness, since its layers or chains are hardly coupled or since couplings cancel, and a lone layer or chain of such spins never quite orders. So the Monte Carlo's figure is only an estimate: the temperature at which the order spreads across the finite sample that was simulated, or across one of its layers. Whether and where the real crystal orders would depend on its anisotropy and on quantum fluctuations, which are left out.", "The magnons are from linear spin-wave theory without anisotropy, and some spins twist almost freely, at least in one direction, so no stiffness is given for the long waves."]}, "run_times": {"this_property": ["r²SCAN+U+rVV10 single point, 4 runs (spin-polarised): from 25 s (11 atoms, 36 k-points) to 42 s (22 atoms, 18 k-points) on 4 vCPUs, summing to 2.2 min.", "r²SCAN+U+rVV10 single point, 8 runs (22 atoms, 18 k-points, spin-polarised): 6 to 32 s each on 16 vCPUs, summing to 2.0 min.", "UppASD, classical Heisenberg Monte Carlo temperature scan with the model's ground state and spin waves (3 spins and 6 couplings per cell, supercells of some thousands of spins): 29 s on 16 vCPUs (AMD EPYC).", "Together these used 48 vCPU-minutes."]}}